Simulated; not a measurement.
{"formula": "La2Zr2O7", "space_group": "Fd-3m", "property": "the elastic constants, and the bulk, shear and Young's moduli", "method": {"name": "small strains, starting from the crystal as relaxed in LAK", "program": "VASP 6.6.1", "run_in": "LAK", "as_run": ["VASP strained the relaxed crystal, in LAK."], "in_general": "The cell is strained slightly along each independent direction, its atoms are relaxed, and the elastic constants are read from the stresses, in the ground state's own method and magnetic order. The moduli are Hill's means for a dense polycrystal at 0 K. They say how a perfect crystal gives at first, and nothing of when it yields or breaks. Our DFT code, VASP or ABINIT gives the forces and stresses, and our own scripts fit the constants to them. Outside our DFT code they also relax the atoms, and they correct VASP's stress for its cutoff."}, "notes": ["VASP strained the relaxed crystal, in LAK."], "structure": {"origin_choice": 2, "cell": {"a": 10.909}, "sites": [["La", "16c", 0, 0, 0], ["Zr", "16d", 0.5, 0.5, 0.5], ["O", "8a", 0.125, 0.125, 0.125], ["O", "48f", 0.4191, 0.125, 0.125]], "relaxed_in": "LAK", "starting_structure": "a measured one from the Crystallography Open Database"}, "values": {"bulk_modulus_in_GPa": 165, "shear_modulus_in_GPa": 88, "Young's_modulus_in_GPa": 223}, "notes_on_the_results": {"notes": ["Elastic constants in GPa (atoms relaxed under strains of about 1%): C₁₁ = 276, C₁₂ = 109, C₄₄ = 90.4.", "A polycrystal, by Hill's mean: bulk modulus 165 GPa, shear modulus 87.5 GPa, Young's modulus 223 GPa, Poisson's ratio 0.27."]}, "run_times": {"this_calculation": ["The learned potential PET-OMat, finite-difference Hessian to precondition DFT's relaxation, 2 runs (22 atoms): 11 to 12 s each on 4 vCPUs (AMD EPYC).", "VASP, LAK relaxation in a fixed cell for the elastic constants, 2 runs (22 atoms, 4×4×4 k-mesh): 22 min (4 steps) and 53 min (10 steps) on 16 vCPUs (AMD EPYC).", "Together these used 20 vCPU-hours."]}}